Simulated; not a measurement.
{"formula": "Pd2Cu5Au5", "space_group": "C2/m", "property": "Bader charges", "method": {"name": "r²SCAN, with Bader's analysis of the density", "program": "our DFT code", "known_error": "In our tests on over 100 crystals, our DFT code's and VASP's mean charges of an element differed by 0.01 e in the median, and by about 0.3 e at most, in perchlorates, where our DFT code's match a calculation with all the electrons."}, "notes": ["Sites are numbered by element in the order of the structure's list, and are given only where an element's atoms differ by 0.05 e or more.", "A Bader charge is not an oxidation state: in a salt it's usually smaller, and in an alloy it also counts how the atoms share the space.", "Our own script averages the atoms' charges, and gives any maximum of the density on a bond between two like atoms of a non-metal or metalloid to those atoms.", "Electrons between the atoms, as in an electride, count as an atom's unless the density has a maximum there.", "The values leave out spin–orbit coupling."], "values": {"mean_charges_e": {"Pd": -0.14, "Cu": 0.3, "Au": -0.25}, "charges_of_unlike_sites_e": {"Cu1": 0.25, "Cu2": 0.31, "Cu3": 0.33, "Au1": -0.24, "Au2": -0.28, "Au3": -0.22}, "mean_basin_volumes_Å3": {"Pd": 15.7, "Cu": 11.3, "Au": 17.7}}, "structure": {"cell": {"a": 12.491, "b": 4.456, "c": 7.338, "beta": 120.39}, "sites": [["Pd", "4i", 0.1595, 0, 0.8052], ["Cu", "2a", 0, 0, 0], ["Cu", "4i", 0.0772, 0, 0.3959], ["Cu", "4i", 0.2368, 0, 0.2209], ["Au", "2d", 0, 0.5, 0.5], ["Au", "4i", 0.3207, 0, 0.6375], ["Au", "4i", 0.4133, 0, 0.0714]], "relaxed_in": "r²SCAN", "starting_structure": "a calculated one from the Alexandria database"}, "ground_state": {"method": "r²SCAN", "program": "our DFT code", "energy_above_hull_meV_per_atom": 55, "magnetic_order": "none"}, "run_times": {"this_property": ["Our DFT code, r²SCAN single point with Bader charges (12 atoms, 576 k-points): 39 s on 16 vCPUs (Intel Xeon)."]}}